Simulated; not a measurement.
{"formula": "Rb3BaAc2O6", "space_group": "C2/m", "property": "band gap", "method": {"name": "HSE06, without phonons or spin–orbit coupling", "program": "dft", "known_error": "We have no test on such magnets, and in our tests on 44 magnetic insulators of 3d metals HSE06 missed the measured gap by 0.7 eV on average."}, "notes": ["The least direct gap is taken within one spin.", "HSE06's band edges were sought on its k-mesh, at points where the ground state's bands lie at or near their edges, and where its own levels pointed to a narrower gap. So a place that symmetry doesn't fix is usually taken from those bands, and is only rough.", "HSE06 with spin–orbit coupling isn't set up here for magnets.", "Spin–orbit coupling, which is left out, may change this gap.", "Coordinates of k are in the reciprocal axes of the conventional cell.", "The remaining notes are on the crystal's structure and ground state.", "r²SCAN can give a metal moments that are too large, or that the real one lacks, and can choose the wrong order."], "caution": "The crystal's structure or ground state is in some doubt; see the notes after the results.", "values": {"band_gap_eV": 0.14, "gap_type": "indirect, but nearly direct", "valence_top_at": "zone-boundary point k = (0, 1, 0)", "conduction_bottom_at": "near k = (0, 0.75, 0.5)", "least_direct_gap_eV": 0.15, "least_direct_gap_at": "zone-boundary point k = (0, 1, 0)", "band_gap_with_spin_orbit_eV": null, "sizes_of_the_largest_moments_within_atomic_spheres_μB": {"O": 0.27}}, "structure": {"cell": {"a": 6.765, "b": 11.622, "c": 6.979, "beta": 109.35}, "sites": [["Rb", "2a", 0, 0, 0], ["Rb", "4g", 0, 0.3361, 0], ["Ba", "2d", 0, 0.5, 0.5], ["Ac", "4h", 0, 0.1676, 0.5], ["O", "4i", 0.2083, 0, 0.6936], ["O", "8j", 0.2413, 0.3215, 0.6947]], "relaxed_in": "r²SCAN", "starting_structure": "a calculated one from the Alexandria database"}, "ground_state": {"method": "r²SCAN", "program": "dft", "energy_above_hull_meV_per_atom": 48, "band_gap_eV": 0.0, "band_gap_with_spin_orbit_eV": 0.0, "magnetic_order": "ferromagnetic", "kind_of_order_is_decided_in_this_method": false}, "notes_on_the_results": {"notes": ["Both edges belong to the minority spin.", "The remaining notes are on the crystal's structure and ground state.", "The magnetic order is undecided, since the lowest states are too close to rank with confidence.", "The ground state's Fermi level lies about 0.2 eV below a gap of about 3.6 eV, with 1 hole between them for every 12 atoms. The crystal's carriers and moments are those of holes in its anions' p bands. A functional without exact exchange spreads such holes too far, and so can a hybrid on the same symmetric structure. A real crystal would probably trap them, on single anions or in bonds between two, and not be a magnetic metal."]}, "run_times": {"this_property": ["HSE06 single point with band energies, 3 runs (12 atoms, 63 k-points, spin-polarised): from 65 s (bands at 5 k-points) to 74 s (bands at 11 k-points) on 32 vCPUs (Intel Xeon), summing to 3.4 min."]}}